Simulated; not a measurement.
{"formula": "ZnGa4As4S", "space_group": "R3m", "property": "point defect", "of": {"defect": "Si on Ga's site", "site": ["Ga", "3a", 0, 0, 0.6003]}, "method": {"name": "DD-RSH-CAM supercell at one k-point, with the atoms held where r²SCAN left them after a search in PBEsol, and corrected for its size", "program": "VASP 6.6.1, with our DFT code for the band gap and the permittivities, and pydefect 0.10.1 for the correction", "known_error": "Seventeen donors' levels were 0.19 eV from measured ones on average, but the six deeper than 0.1 eV were 0.4 off and the worst 1.7."}, "notes": ["Only the nearest neighbours are listed, so longer bonds may be left out.", "A shallow level's depth isn't the hybrid's own, since the model takes its mass and permittivity from the study in r²SCAN."], "caution": "Some of these results are doubtful; see the notes after them.", "structure": {"cell": {"a": 3.977, "c": 48.6}, "sites": [["Zn", "3a", 0, 0, 0], ["Ga", "3a", 0, 0, 0.1994], ["Ga", "3a", 0, 0, 0.3978], ["Ga", "3a", 0, 0, 0.6003], ["Ga", "3a", 0, 0, 0.7985], ["As", "3a", 0, 0, 0.1486], ["As", "3a", 0, 0, 0.5496], ["As", "3a", 0, 0, 0.7477], ["As", "3a", 0, 0, 0.9505], ["S", "3a", 0, 0, 0.3501]], "relaxed_in": "r²SCAN", "starting_structure": "a calculated one, made by putting other elements into a structure from the Materials Project or the Crystallography Open Database and relaxing it with the learned potential PET-OMat"}, "values": {"host_band_gap_eV": 1.61, "stable_charges": [1, 0], "transition_levels": [{"charges": "+1/0", "above_valence_band_eV": 1.61, "below_conduction_band_eV": 0.0, "kind": "shallow donor"}]}, "ground_state": {"method": "r²SCAN", "program": "our DFT code", "energy_above_hull_meV_per_atom": 22, "magnetic_order": "none"}, "notes_on_the_results": {"notes": ["Charges from +1 to −1 were calculated, in a supercell of 70 atoms whose images lie 10.5 Å apart. There, at one mean-value k-point, away from Γ, VASP relaxed 13 defect structures with PBEsol, and then, with r²SCAN, the best at each charge that the defect held. A relaxation stops, often at its first step in the second functional, once it is predicted to gain under 4 meV more in the first or 8 meV in the second, and that gain is counted. One that runs out of steps may have up to 50 meV left. The size correction (after Kumagai and Oba) uses a static permittivity of 12.3 to 12.8 by axis. Of three sites it is on the one that is lowest at a charge of +1, by 0.19 and 0.49 eV in PBEsol. Its other charges were started only there, and on another site its levels may differ. Of the four sites that Ga has, only three were calculated.", "VASP then ran DD-RSH-CAM on two of the defect's structures and on the perfect cell, with the atoms held. Those are the states that were stable in r²SCAN or might become so, and the hybrid hasn't tested any other charge. The valence-band top is the perfect cell's highest level, moved by r²SCAN's step from its k-point to the true top, and the gap of 1.6 eV is DD-RSH-CAM's by our DFT code. DD-RSH-CAM's share of exact exchange falls from 100% at short range to 10% at long range, which is the inverse of the crystal's electronic permittivity, and is half way between at 0.4 Å.", "As the Fermi level rises through the gap, the defect's charge goes from +1 to 0. (+1/0) is shallow: no deeper state of its electron was found, and a hydrogen-like model with a calculated band mass of 0.095 free-electron masses binds it by under 0.01 eV. No negative state was found to be stable in the gap.", "Counting from the valence-band top, the study from r²SCAN's energies, in HSE06's gap of 1.4 eV, has (+1/0) shallow, under 0.01 eV from the conduction-band bottom by a hydrogen-like model.", "At a charge of +1, it has 4 As at 2.37 to 2.40 Å, where Ga had 4 As at 2.44 to 2.47 Å.", "In DD-RSH-CAM some of the charge is in a band at a charge of 0, so that state is left out.", "At a charge of −1 the extra electrons spread widely from each of the search's usual starting structures that settled in PBEsol, whose conduction band lies too low. So four distorted starting structures were relaxed again at a k-point where that band lies 0.45 eV higher. The lowest structure that kept those electrons localised was relaxed in r²SCAN at the usual k-point, and kept them there too.", "These further numbers aren't settled. A state at a charge of 0 isn't counted, since some of the charge is in a band. If it is counted, then by DD-RSH-CAM's own states, at +1 and 0, (+1/0) lies 0.24 eV inside the conduction band. The energy of so spread an electron depends on the cell. At its one k-point, the perfect crystal's lowest empty level lies 0.61 eV above the conduction-band bottom, and the electron gains up to 0.16 eV by exchange with itself.", "The remaining notes are on the crystal's structure and ground state.", "At its size, the gap in r²SCAN is typically 20 to 40% too narrow, by our tests, and can be under half the real one."]}, "run_times": {"this_property": ["Our DFT code, r²SCAN DFPT permittivity and Born charges with their ground state (10 atoms, 121 k-points, 484-point k-mesh for the density and further k-points of its own for the field's response): 2.3 min on 16 vCPUs (AMD EPYC).", "Our DFT code, RPA@r²SCAN dielectric matrix at one q-point with its ground state (10 atoms, 4 k-points, 926 empty bands, 150 eV screening cutoff): 12 s on 16 vCPUs (AMD EPYC).", "Our DFT code, DD-RSH-CAM single point (10 atoms, 100 k-points): 69 s on 16 vCPUs (Intel Xeon 6975P-C).", "Our DFT code, DD-RSH-CAM's screened stand-in single point with band energies (10 atoms, 100 k-points, bands at 2 k-points): 2.4 min on 16 vCPUs (AMD EPYC).", "Our DFT code, r²SCAN single point (10 atoms, 49 k-points): 7 s on 4 vCPUs (Intel Xeon 6975P-C).", "Our DFT code, HSE06 single point with band energies (10 atoms, 100 k-points, bands at 2 k-points): 1.9 min on 16 vCPUs (AMD EPYC).", "Our DFT code, r²SCAN single point with band energies (10 atoms, 100 k-points, bands at 4 k-points): 11 s on 4 vCPUs (AMD EPYC).", "Our DFT code, r²SCAN DFPT Γ-point phonons, permittivity and Born charges with their ground state (10 atoms, 121 k-points, 484-point k-mesh for the density and further k-points of its own for the field's response): 3.0 min on 16 vCPUs (AMD EPYC).", "pydefect, finite-size charge corrections, 14 runs: 2 s each on 4 vCPUs, summing to 28 s.", "Its runs, timed or not, include those on the perfect crystal, and the semilocal search for the defect's structures."]}}